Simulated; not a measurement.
{"step": "cyclo[CCH2CHCHCCHCHCH]* → cyclo[CCHCHCHCCHCHCH]* + H*", "face": "Rh(100)", "about": "Part of a network of reactions for the thermal atomic layer deposition of Rh on itself. The slab was cut from the crystal at rev-vdW-DF2's lattice (a = 3.811 Å), and is 7.6 Å thick, with its lowest 60% of atoms held. In rev-vdW-DF2 its surface energy is 14% above that of the lowest face that was tried, (111). In rev-vdW-DF2's tests of this slab with Cl, CO and an adatom, a finer k-mesh than the energies' moved an energy of adsorption by up to 0.01 eV (0.6%), a wider cell (where the site was the same) by 0.007 eV (0.4%), and more held layers by 0.02 eV (1.1%), where the percentages are of those energies' mean size.", "method": "Plane-wave PAW DFT in our DFT code. rev-vdW-DF2 made the structures and vibrations, from starts that learned potentials proposed, and r²SCAN+rVV10, optB88-vdW and RPBE are single points on those structures. optB88-vdW is close kin to rev-vdW-DF2, so their agreement shows little, and RPBE has no dispersion, so it binds large fragments too weakly. A star marks what is adsorbed. Each fragment is alone in its cell on a clean face, where a film that grows is crowded and rough. Energies are electronic, with no zero-point energy unless they say so. The slab is Rh80, with its lowest 48 atoms held, in a cell of 1.16 nm² by 25 Å, with a dipole correction. Its k-mesh is 2×2 shifted for structures and 3×3 for energies, which are extrapolated from a Gaussian smearing of 0.2 eV. Each energy had a search for lower electronic states. rev-vdW-DF2's also tested for a magnet, and the other methods have spin only where it found one. Wavenumbers are with the slab held still, so by the reduced mass the stretch of a bond to one of its atoms is too low, by up to about half where that atom is much the lighter. Reactants and products are each at their lowest found, and apart, from runs that aren't among those timed here. Atoms count as bonded within 1.22 times the sum of their covalent radii plus 0.1 Å, and hollows of different stacking aren't told apart.", "search": "The learned potential PET-MAD began 18 scans and 40 guesses with the bonds half made, and refined the lowest, which it also tried at 24 other places. Another learned potential climbed from 32 copies of the lowest tops. DFT tried 1 of the lowest paths, and a lower one may exist. Moves between sites and conformers are taken to be faster than the step. One calculator jumped between all these structures, which is the likely cause of any warning on its trajectory's energy.", "known_errors": ["Against 15 barriers of small molecules on Ru, Rh, Ir and NiAl, derived from measurements (three are those of functionals that match molecular beams, one of them RPBE), the mean absolute error was 0.41 eV (46% of the mean size) in rev-vdW-DF2, 0.50 (55%) in r²SCAN+rVV10, 0.35 (39%) in optB88-vdW and 0.16 (18%) in RPBE. On average rev-vdW-DF2 put the 7 from the gas 0.56 eV (77%) too low, the 5 splittings on the surface 0.29 eV (31%) too low and the 3 recombinations 0.28 eV (22%) too high. In rev-vdW-DF2, 29 differences between them of over 0.2 eV (0.87 on average) were 58% off, and 86% had the right sign. So rev-vdW-DF2 missed our pass mark (0.2 eV and 25%, with differences under 50% off and 85% right in sign). RPBE met it. Trends between faces are barely tested. No measured case had a halogen, a precursor or a large ligand, or was on Mo or a silicide.", "A random 162 steps were searched again on PET-MAD alone, about three times as hard and from another seed. In rev-vdW-DF2 its top was over 0.1 eV lower (about 14% of a typical barrier) in 24, and that much higher in 11. Only 10 of the lower ones were converged saddles that lead to the products, and those were at most 0.5 eV lower.", "As a test of the program alone, VASP made r²SCAN+rVV10 single points on the same structures for 1099 steps of smaller fragments without spin. Its barriers differed from our DFT code's by a mean 0.004 eV (0.6% of their mean size), and by at most 0.03."], "outcome": "The top is a saddle that was converged on DFT's forces, with a negative curvature along its mode. DFT relaxations from its two sides gave the structures before and after it. Those could stop at 0.05 eV/Å, so either may be a shelf and no true minimum.", "top_above_the_reactants_eV": {"rev-vdW-DF2": 0.51, "r²SCAN+rVV10": 0.5, "optB88-vdW": 0.59, "RPBE": 0.6, "range": "0.10 eV, 18% of their mean size (0.09 eV without RPBE)"}, "reaction_energy_eV": {"rev-vdW-DF2": -0.14, "r²SCAN+rVV10": -0.2, "optB88-vdW": -0.08, "RPBE": -0.05, "range": "0.15 eV, 128% of their mean size (0.12 eV without RPBE)", "signs": "agree"}, "rates": {"about": "By transition-state theory, at kT/h over the highest in free energy of the top and the two sides, with no tunnelling, diffusion or count of equivalent paths. Where two fragments meet, a constant is per site, and is to be multiplied by both coverages. The adsorbate's atoms vibrate harmonically on a rigid slab, with imaginary modes and those under 50 cm⁻¹ raised to that, which understates the entropy of what is loosely bound.", "°C": [200, 300, 400], "forward": {"rev-vdW-DF2_zero_point_change_to_the_top_eV": -0.16, "rev-vdW-DF2_prefactor_over_the_top_at_300_°C_per_s": "5.8e+12", "log10_rate_constant_per_s": {"rev-vdW-DF2": [9.0, 9.7, 10.2], "r²SCAN+rVV10": [9.1, 9.8, 10.3], "optB88-vdW": [8.1, 9.0, 9.6], "RPBE": [8.0, 8.9, 9.5], "range": [1.1, 0.9, 0.8], "range_without_RPBE": [1.0, 0.8, 0.7]}}, "backward": {"rev-vdW-DF2_zero_point_change_to_the_top_eV": -0.01, "rev-vdW-DF2_prefactor_over_the_top_at_300_°C_per_s": "4.7e+12", "log10_rate_constant_per_s": {"rev-vdW-DF2": [5.9, 7.1, 7.9], "r²SCAN+rVV10": [5.3, 6.6, 7.5], "optB88-vdW": [5.7, 6.9, 7.8], "RPBE": [5.9, 7.1, 7.9], "range": [0.6, 0.5, 0.4], "range_without_RPBE": [0.6, 0.5, 0.4]}}}, "in_rev-vdW-DF2": {"apart": {"cyclo[CCH2CHCHCCHCHCH]*": "C to 2 Rh (×2); C to 1 Rh (×5)", "cyclo[CCHCHCHCCHCHCH]*": "C to 2 Rh (×2); C to 1 Rh (×6)", "H*": "H to 2 Rh"}, "along_the_path": {"before": {"eV_against_the_top_on_the_structures_mesh": -0.48, "parting_C9–H11_Å": 1.1, "bonded": "C to 2 Rh (×2); C to 1 Rh (×5)"}, "top": {"eV_against_the_top_on_the_structures_mesh": 0.0, "parting_C9–H11_Å": 1.55, "bonded": "C to 2 Rh (×2); C to 1 Rh (×6); H to 2 Rh"}, "after": {"eV_against_the_top_on_the_structures_mesh": -0.57, "parting_C9–H11_Å": 2.99, "bonded": "C to 2 Rh (×2); C to 1 Rh (×6); H to 3 Rh"}}, "at_the_top": {"bonds_to_the_slab_Å": {"C1–Rh(s)": [2.01, 2.03], "C2–Rh(s)": [2.27], "C4–Rh(s)": [2.2], "C6–Rh(s)": [2.15], "C8–Rh(s)": [2.01, 2.04], "C9–Rh(s)": [2.35], "H11–Rh(s)": [1.77, 1.91], "C12–Rh(s)": [2.16], "C14–Rh(s)": [2.18]}, "own_bonds_Å": {"C1–C2": 1.44, "C2–C4": 1.48, "C4–C6": 1.46, "C6–C8": 1.47, "C8–C9": 1.45, "C9–C12": 1.51, "C1–C14": 1.46, "C12–C14": 1.45}, "bader_charge_e": -0.49, "bader_charges_e": {"C1": -0.2, "C2": -0.07, "C4": -0.08, "C6": -0.07, "C8": -0.19, "C9": -0.02, "C12": -0.07, "C14": -0.07}, "work_function_eV": {"clean": 5.37, "with_it": 4.31}, "d_band_centre_of_the_bonded_atoms_when_clean_eV": -1.69, "largest_move_of_a_slab_atom_Å": 0.25, "wavenumbers_cm-1": "774i 166 187 204 286 325 344 392 409 433 445 476 496 533 610 696 705 724 745 757 765 842 871 895 899 913 983 1018 1061 1104 1144 1175 1226 1265 1289 1296 1321 1356 1358 2964 2990 2991 2996 3043 3049", "structure_Å": "C1 0.00 0.00 1.49; C2 -0.47 1.25 2.04; H3 -1.25 1.25 2.82; C4 0.47 2.39 2.09; H5 0.15 3.25 2.69; C6 1.91 2.19 1.97; H7 2.57 2.83 2.57; C8 2.38 0.88 1.50; C9 2.82 -0.34 2.15; H10 3.41 -0.24 3.08; H11 4.00 -0.94 1.33; C12 1.88 -1.52 2.13; H13 2.19 -2.36 2.76; C14 0.45 -1.30 1.98; H15 -0.23 -1.94 2.56; Rh(s) 1.22 0.43 -0.07; Rh(s) -1.45 0.44 0.17; Rh(s) 1.23 3.13 0.15; Rh(s) 3.93 0.46 0.24; Rh(s) 3.97 -2.31 0.00; Rh(s) 1.27 -2.25 0.20"}}, "run_times": ["a search for a fragment's poses with the learned potential PET-MAD (95 atoms): 1,078 s on 16 vCPUs (Intel Xeon).", "a search for a step's saddles with the learned potential PET-MAD (95 atoms): 1,332 s on 16 vCPUs (Intel Xeon).", "rev-vdW-DF2 search for a saddle and its ends in our DFT code, with the learned potential PET-MAD choosing the steps (95 atoms): 1,845 s on 16 vCPUs (Intel Xeon).", "rev-vdW-DF2 relaxation of a slab in our DFT code (80 atoms): 67 s on 16 vCPUs (Intel Xeon).", "rev-vdW-DF2 single point on a slab in our DFT code, with a search for lower electronic states, 3 runs (80 to 95 atoms): 36 to 1,853 s each on 16 vCPUs (AMD EPYC, Intel Xeon).", "r²SCAN+rVV10 single point on a slab in our DFT code, with a search for lower electronic states, 2 runs (80 to 95 atoms): 157 to 212 s each on 16 vCPUs (AMD EPYC).", "optB88-vdW single point on a slab in our DFT code, with a search for lower electronic states, 2 runs (80 to 95 atoms): 129 to 176 s each on 16 vCPUs (Intel Xeon).", "RPBE single point on a slab in our DFT code, with a search for lower electronic states, 2 runs (80 to 95 atoms): 151 to 153 s each on 16 vCPUs (Intel Xeon).", "searches for saddles and their ends with a learned potential, and not DFT (95 atoms): 31 s on one shared H100.", "rev-vdW-DF2 force constants of an adsorbate by finite differences in our DFT code, 3 runs (95 atoms): 686 to 1,017 s each on 16 vCPUs (AMD EPYC, Intel Xeon)."]}